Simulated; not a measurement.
{"formula": "CaHgPb", "space_group": "P6_3/mmc", "property": "electron–phonon coupling and superconductivity", "method": {"name": "An attempt at harmonic phonons and their coupling to the electrons by linear response in PBEsol, with spin–orbit coupling", "program": "dft", "known_error": "In our tests on 11 heavy superconductors it gave 0.4 to 3.4 times the measured transition temperatures, and typically 0.8 times."}, "notes": ["The second relaxation has no spin–orbit coupling.", "It's in PBEsol since we don't run r²SCAN's linear response with spin–orbit coupling.", "The remaining notes are on the crystal's structure and ground state.", "A real form can lie above another if it is made at high pressure or temperature. DFT can also misrank two forms, as r²SCAN puts rutile above anatase, and hcp Co above bcc."], "caution": "The crystal's structure or ground state is in some doubt; see the notes after the results.", "structure": {"cell": {"a": 4.974, "c": 7.978}, "sites": [["Ca", "2a", 0, 0, 0], ["Hg", "2c", "1/3", "2/3", 0.25], ["Pb", "2d", "1/3", "2/3", 0.75]], "relaxed_in": "r²SCAN", "starting_structure": "a calculated one from the Materials Project"}, "values": {"electron_phonon_coupling_lambda": null, "superconducting_temperature_K": null}, "ground_state": {"method": "r²SCAN", "program": "dft", "energy_above_hull_meV_per_atom": 96, "magnetic_order": "none"}, "notes_on_the_results": {"notes": ["No value is given. In PBEsol it has an imaginary harmonic phonon, of 7.6i meV at Γ. The crystal may distort, or be held by its atoms' own motion, or the functional may be wrong. In that phonon, Hg has 53% of the atoms' mean square displacement and Pb 46%. That displacement is 100% along c. Of the mean square motion between Hg and its nearest neighbours (Pb), nearly all is across the bonds. For the linear response, the crystal was first relaxed again in PBEsol, where its volume is 5.9% smaller and its cell's proportions change by 13%.", "The remaining notes are on the crystal's structure and ground state.", "The crystal lies 96 meV per atom above another structure of this formula, one built by analogy with a form of CaHgSn, in space group P6_3mc."]}, "run_times": {"this_property": ["PBEsol single point, 2 runs (6 atoms): 5 s (75 k-points) and 8 s (700 k-points) on 4 vCPUs (Intel Xeon).", "PBEsol relaxation, 3 runs (6 atoms): from 8 s (320 k-points, 2 steps) to 15 s (700 k-points, 5 steps) on 4 vCPUs (Intel Xeon), summing to 36 s.", "PBEsol+SOC DFPT electron–phonon coupling with its ground state, Boltzmann resistivity and Eliashberg equations, stopped early after an imaginary phonon (6 atoms, 144 k-points, 18-point q-mesh): 3.9 min on 60 vCPUs (Intel Xeon).", "Together these used 3.9 vCPU-hours."]}}